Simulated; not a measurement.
{"property": "capture of carriers at a defect's level", "host": "monoclinic ZrO₂", "formula": "ZrO2", "space_group": "P2_1/c", "defect": "Mg on a site of Zr", "symbol": "Mg_Zr", "level": "(+1/0)", "series": ["Capture at the levels of Mg_Zr in monoclinic ZrO₂", "Capture at the (+1/0) level of Mg_Zr in monoclinic ZrO₂, alone and with a neighbouring defect", "Capture at the (+1/0) level of defects on a site of Zr in monoclinic ZrO₂", "Capture at the (+1/0) level of Mg on a cation's site, in several hosts"], "method": "Every value is calculated by DFT, and not measured, in our plane-wave PAW DFT code. Each is under its method's name: the screened hybrid HSE06; DD-r²SCAN, which is r²SCAN with a share of 1/ε∞ = 0.206 of unscreened exact exchange; the middle-range hybrid HISS; or plain r²SCAN, whose gap is too narrow. The cell has 144 sites, on r²SCAN's lattice, with one mean-value k-point and smooth cutoffs centred on 510 eV (HSE06 and HISS) and 540 eV (DD-r²SCAN and r²SCAN). Each charge's start came from a search of many sites, shapes and spins in r²SCAN and HSE06, on an earlier build. HSE06 relaxed those starts. To find two states that a downhill path joins, one charge's structure is then given the other charge and relaxed. Each method relaxed both states at those spins, and followed each along the line through the minima, with closed shells kept unpolarised. Lower electronic states were searched for at both minima's structures, and not at the other points. The points take a looser SCF tolerance than the default, which moved a test's energy by under 0.2 meV. Where the carrier leaves its orbital on the defect, the difference of the two curves is extended as a straight line. Levels have Kumagai and Oba's correction (Phys. Rev. B 89, 195205), and count from that method's own band edges. The ions beyond the cell are added, as a second vibration that a point charge displaces, to the relaxation energies, Huang–Rhys factors, light, barriers and cross-sections. Cross-sections follow Alkauskas, Yan and Van de Walle (Phys. Rev. B 90, 075202), on each method's anharmonic curves. All take HSE06's electron–phonon coupling with the bands within 26 meV of the edge, uncorrected for the cell's charge, and a point charge's Sommerfeld factor at HSE06's harmonic mean mass. That analysis is by our own code. There is no spin–orbit coupling, dispersion term, vibrational entropy or narrowing of the gap by vibrations.", "lab_check": {"result": "This kind missed most of the marks that were set before it was compared with measurements. Only its levels passed. The figures are HSE06's, mostly for Si, Ge and GaN, and no gate oxide or silicon nitride was checked.", "levels": "Passed in HSE06 and DD-r²SCAN, and missed in the other two. 55 of 57 were found, and missed by 0.13 eV on average (10% of the gap), and by up to 0.67. DD-r²SCAN's missed by 0.13, HISS's by 0.18 and r²SCAN's by 0.28. Differences within a host missed by 0.14 eV, which is 90% of their mean size, though those over 0.2 eV had the right sign in 93% of pairs. The only three in oxides (Ga₂O₃ and ZnO) were all about 0.4 eV too shallow (34 to 71% of their depth). HSE06's gaps of GaN and AlN are 8% too narrow, and the other hybrids' 5 to 16% too wide. Oxides' gaps may be further off.", "relaxation_energies": "Missed. 20 were too large by 0.17 eV on average (53% of the measured mean), as an offset and not a factor, and the other hybrids' were larger still. In GaN about 0.07 eV of that comes from how the measured ones are defined. Changes within a host were good to 28%, and those over 0.1 eV had the right sign in 96% of pairs. Ten phonon energies were 37% too low, largely as they leave out the ions beyond the cell.", "light": "Missed. All 16 energies were too low, by 0.45 eV on average (17%; DD-r²SCAN's missed by 12% and HISS's by 11%) and by up to 1.3 in ZnO, though changes over 0.2 eV within a host all had the right sign. Ten widths in GaN were within 11% on average, but their order was unreliable.", "cross_sections": "Missed badly. 30 of 44 got a value. The 16 that release under three times their relaxation energy were off by a median factor of 10, and by up to 10⁵. The other 14 were off by a median factor of about 6,000, and by up to 10¹⁰ or more, nearly all too low, as were all 7 at attractive centres.", "barriers": "Missed. The cross-sections' own had a value for only 11, which missed by 0.02 eV on average, or as much as their size. Of the 16 classical barriers on the curves, 8 were under 0.1 eV, and the rest were 0.12 to 2.3 eV. So a high barrier or a small cross-section here doesn't show that the real capture is slow."}, "known_error": "A random sample, of 69 levels of 25 defects, was repeated in HSE06 in a cell about twice as large, at one k-point. In gaps over 2 eV the levels moved by 0.3% of the gap on average, the relaxation energies by 1.5% of their mean and the barriers by 5% of theirs. In narrower gaps those were 1.3%, 7% and 27%, the last mostly in a few cases. Cross-sections typically moved under twofold, but at worst by over 10⁵ (in Ge). By the later, fuller set of those repeats, about one in nine distances between the minima, and one in seven Huang–Rhys factors, moved by 10% or more. Searching 26 crossings in all coordinates changed their barriers by about 20% of their mean, and lowered 5 by over 0.1 eV. In a small cell, VASP's HSE06 repeated 172 sums of the two relaxation energies to 0.3% of their mean in the wider gaps, and to 0.5% in the narrower. In one more it ended in another electronic state, and was 55% higher. A barrier that rests on an extended curve is rough. Searching 61 defects again, with three times the random moves, found a lower state at 7 of their 183 stable charges (4%).", "definitions": "Q is the mass-weighted distance along the straight line from the higher charge's minimum (x = 0) to the lower's (x = 1). A charge's relaxation energy is its energy at the other's structure above its own minimum. Its phonon energy is from the cell's curvature along Q about that minimum, and its Huang–Rhys factor counts the phonons in its relaxation. A barrier on the curves is the least classical energy at which the two states meet, with the carrier at its band's edge. Tunnelling or a crossing off the line can make a real activation energy far lower, and a repulsive centre's field adds to it. Marcus's is (released − λ)²/4λ, for the mean relaxation energy λ, where the two are within twofold. A capture is inverted if it releases more than the final charge's relaxation energy. Light's energies are vertical ones, between the level and that band's edge. They're given where they lie in the gap and both charges keep the carrier on the defect, and don't show that it glows. A width is at half height, for a Gaussian. It takes one vibration along the line for all those in the cell, and so is narrower than they would give wherever soft and stiff ones both take part. A cross-section is for direct capture by many phonons alone, into one final structure, and is the coefficient over √(3kT/m), with the density-of-states mass. It leaves out capture through excited or hydrogen-like states, other vibrations, Auger capture and light, so a real one can be far larger. The carrier is taken to be in its band, though many oxides trap holes by themselves. A host's atom between the sites, with an empty site beside it, has sometimes just swung aside by about 1 Å, with its bonds whole. A small v is a vacancy.", "notes_with_values_in_HSE06_unless_they_name_another_method": ["In this host HSE06 traps a hole with no defect, about 0.18 eV from its band's edge. So a defect binds one only by as much as its level is deeper than that.", "Some of these results are doubtful; see the notes after them."], "band_gap_eV": {"HSE06": 5.29, "DD-r²SCAN": 6.01, "HISS": 6.14, "r²SCAN": 4.15}, "level_above_valence_band_eV": {"HSE06": 0.7, "DD-r²SCAN": 1.13, "HISS": 1.25, "r²SCAN": 0.26}, "distance_between_the_minima_u½Å": {"HSE06": 2.34, "DD-r²SCAN": 2.44, "HISS": 2.51, "r²SCAN": 2.4}, "longest_move_of_an_atom_Å": {"HSE06": 0.19, "DD-r²SCAN": 0.2, "HISS": 0.22, "r²SCAN": 0.22}, "part_of_each_relaxation_energy_from_ions_beyond_the_cell_eV": 0.27, "states": [{"charge": 1, "net_spin_μB": 1, "structure_in_HSE06": "One Mg lies 0.30 Å from a 7-fold site of Zr, with 7 O at 2.03 to 2.43 Å. Of the host's other atoms, these have drawn together: O–O from 2.80 to 1.44 Å. Of the host's other atoms, these have drawn apart: O–Zr from 2.16 to 3.12 Å.", "relaxation_is_a_rough_one_from_an_extended_curve_in": "HSE06, DD-r²SCAN and r²SCAN", "relaxation_energy_eV": {"HSE06": 1.01, "DD-r²SCAN": 1.23, "HISS": 1.37, "r²SCAN": 0.82}, "phonon_energy_meV": {"HSE06": 38, "DD-r²SCAN": 39, "HISS": 41, "r²SCAN": 31}, "Huang_Rhys_factor": {"HSE06": 23.0, "DD-r²SCAN": 28.0, "HISS": 30.0, "r²SCAN": 21.0}}, {"charge": 0, "net_spin_μB": 0, "structure_in_HSE06": "One Mg lies on a 7-fold site of Zr, with 7 O at 2.05 to 2.37 Å. Of the host's other atoms, these have drawn together: O–O from 2.80 to 1.46 Å. Of the host's other atoms, these have drawn apart: O–Zr from 2.16 to 3.05 Å.", "relaxation_energy_eV": {"HSE06": 1.48, "DD-r²SCAN": 1.57, "HISS": 1.68, "r²SCAN": 1.19}, "phonon_energy_meV": {"HSE06": 46, "DD-r²SCAN": 46, "HISS": 47, "r²SCAN": 36}, "Huang_Rhys_factor": {"HSE06": 30.0, "DD-r²SCAN": 31.0, "HISS": 33.0, "r²SCAN": 29.0}}], "electron_capture": {"reaction": "Mg_Zr(+1) + e⁻ → Mg_Zr(0)", "centre": "attractive", "energy_released_eV": {"HSE06": 4.59, "DD-r²SCAN": 4.88, "HISS": 4.88, "r²SCAN": 3.9}, "Marcus's_barrier_eV": {"HSE06": 2.25, "DD-r²SCAN": 2.17, "HISS": 1.84, "r²SCAN": 2.09}, "emitted_light_eV": {"HSE06": 3.11, "DD-r²SCAN": 3.31, "HISS": 3.2, "r²SCAN": 2.71}, "its_width_at_0_K_eV": {"HSE06": 0.65, "DD-r²SCAN": 0.65, "HISS": 0.67, "r²SCAN": 0.59}, "doubts_on_the_cross_section": "In HSE06 the capture releases over three times its relaxation energy, where one vibration gives far too little, and other routes usually take over. An attractive centre often captures much faster through its hydrogen-like states.", "direct_multiphonon_cross_section_at_300_K_cm²": {"HSE06": "under 1e-24", "DD-r²SCAN": "under 1e-24", "HISS": "under 1e-24"}, "in_HSE06": {"coupling_eV_per_u½Å": 0.018, "coupling_taken_at": "Mg_Zr(+1)", "Sommerfeld_factor_at_300_K": 9.7}}, "hole_capture": {"reaction": "Mg_Zr(0) + h⁺ → Mg_Zr(+1)", "centre": "neutral", "energy_released_eV": {"HSE06": 0.7, "DD-r²SCAN": 1.13, "HISS": 1.25, "r²SCAN": 0.26}, "barrier_rests_on_an_extended_curve_in": "HSE06, DD-r²SCAN, HISS and r²SCAN", "barrier_on_the_curves_eV": {"HSE06": 0.03, "DD-r²SCAN": 0.0, "HISS": 0.02}, "Marcus's_barrier_eV": {"HSE06": 0.06, "DD-r²SCAN": 0.01, "HISS": 0.01, "r²SCAN": 0.14}, "absorbed_light_that_frees_the_carrier_eV": {"HSE06": 2.18, "DD-r²SCAN": 2.7, "HISS": 2.94, "r²SCAN": 1.44}, "doubts_on_the_cross_section": "A value over 1.3e-14 cm² passes what s-wave scattering allows at 300 K, so it only shows that the capture is very fast.", "direct_multiphonon_cross_section_at_300_K_cm²": {"HSE06": 1.4e-14, "DD-r²SCAN": 3.7e-14, "HISS": 2.1e-14}, "its_range_among_the_hybrids_in_decades": 0.4, "in_HSE06": {"coupling_eV_per_u½Å": 0.042, "coupling_taken_at": "Mg_Zr(+1)", "Sommerfeld_factor_at_300_K": 1.0, "coefficient_at_300_K_cm³_per_s": 9.2e-08, "cross_section_cm²": {"150 K": 1.9e-14, "450 K": 1.2e-14}, "its_activation_energy_near_300_K_eV": -0.01}}, "agreement_between_methods": {"the_level_lies": {"in the gap's lower half": "HSE06, DD-r²SCAN, HISS and r²SCAN"}, "the_lower_barrier_on_the_curves_is": {"the hole's": "HSE06, DD-r²SCAN, HISS and r²SCAN"}, "the_electron's_capture_is": {"inverted": "HSE06, DD-r²SCAN, HISS and r²SCAN"}, "the_hole's_capture_is": {"not inverted": "HSE06, DD-r²SCAN, HISS and r²SCAN"}, "range_of_λ_among_the_hybrids_as_percent_of_its_mean": 20}, "atoms_in_HSE06": {"orbital_that_takes_the_carrier": "By Löwdin's projections at x = 0.5 and one k-point, which can make like atoms differ, it has 53% on O3 (mostly p), 15% on O2 (mostly p) and 7% on O8 (mostly p), and 2% on the half of the atoms that is furthest from the defect.", "bonds_and_near_distances_that_change_most_Å_from_+1_to_0": ["Zr2–O3 2.218 → 1.988", "O6–Mg1 2.218 → 2.374", "Zr2–O11 2.178 → 2.327", "Zr1–O3 2.214 → 2.065", "O5–Mg1 2.136 → 2.278", "O7–Mg1 2.426 → 2.294"], "columns": "atom | place at x = 0, in Å from the defect's middle | move to x = 1, in Å | moments at x = 0 and 1, in μB | Bader charges likewise", "nearest_atoms": ["Mg1 | 0.00 0.00 0.00 | -0.17 0.07 -0.04 | 0.01 0.00 | 1.77 1.77", "O1 | 0.51 1.37 1.41 | -0.03 0.00 -0.01 | 0.00 0.00 | -1.42 -1.43", "O2 | -1.47 -1.43 -0.13 | 0.08 -0.17 -0.01 | 0.12 0.00 | -0.71 -0.77", "O3 | -1.82 0.97 -0.40 | -0.15 0.05 -0.01 | 0.73 0.00 | -0.90 -1.36", "O4 | 0.92 1.43 -1.27 | -0.02 0.00 -0.01 | 0.01 0.00 | -1.41 -1.42", "O5 | 1.30 -1.30 -1.09 | 0.01 0.00 -0.01 | 0.00 0.00 | -1.43 -1.42", "O6 | 0.80 -1.26 1.64 | 0.01 -0.01 0.02 | 0.00 0.00 | -1.42 -1.40", "O7 | -1.35 -1.27 -1.56 | 0.04 0.04 0.01 | 0.01 0.00 | -0.75 -0.79", "Zr1 | -2.81 0.26 -2.25 | 0.03 0.06 0.07 | 0.00 0.00 | 2.72 2.71", "O8 | -1.49 1.65 -2.91 | 0.03 -0.01 -0.10 | 0.06 0.00 | -1.32 -1.35", "Zr2 | -3.19 2.50 0.44 | 0.07 -0.08 -0.05 | 0.01 0.00 | 2.74 2.71", "O9 | -1.95 -4.25 -0.37 | -0.03 -0.07 0.02 | 0.00 0.00 | -1.33 -1.33", "O10 | -1.46 -3.56 -3.03 | -0.01 0.02 0.03 | 0.00 0.00 | -1.33 -1.34"]}, "curves_in_HSE06": {"columns": "x | Q in u½Å | the cell's energy in eV above its own minimum, of Mg_Zr(+1) | of Mg_Zr(0). Brackets mark a point that the curve leaves out, as one charge's electrons are changing their state there or before it, and a dash one that wasn't obtained.", "points": ["-1.62 | -3.79 | 2.607 | 7.206", "-1.19 | -2.80 | 1.404 | 5.246", "-0.79 | -1.85 | 0.604 | 3.598", "-0.40 | -0.93 | 0.150 | 2.267", "0.00 | 0.00 | 0.000 | 1.211", "0.25 | 0.59 | 0.057 | 0.700", "0.50 | 1.17 | 0.217 | 0.321", "0.75 | 1.76 | 0.437 | 0.083", "1.00 | 2.34 | (0.619) | 0.000", "1.33 | 3.11 | (0.856) | 0.155", "1.64 | 3.84 | (1.314) | 0.620", "1.94 | 4.55 | – | 1.422", "2.24 | 5.26 | – | 2.626"]}, "host_crystal": {"primitive_cell_Å": ["5.1534 0.0000 -0.0098", "0.0000 5.2249 0.0000", "-0.8617 0.0000 5.2606"], "supercell_matrix": [[-1, -2, -1], [1, -2, 1], [-2, 1, 1]], "nearest_image_Å": 12.5, "means_over_directions_in_r²SCAN": {"optical_permittivity": 4.86, "static_permittivity": 20.1, "mean_longitudinal_optical_phonon_meV": 87}, "masses_of_one_band_and_valley_in_HSE06": {"electron": {"density_of_states": 3.1, "harmonic_mean": 1.4}, "hole": {"density_of_states": 3.3, "harmonic_mean": 2.6}}}, "notes_on_the_results": {"notes_with_values_in_HSE06_unless_they_name_another_method": ["The search for starts, in HSE06 or r²SCAN, met a state well under its own lowest Mg_Zr(+1), at this charge or another, in which the host had rearranged further or another defect had formed. That state wasn't taken as a start.", "In HISS the carrier changes its orbital on the defect between the minima. The curves keep to one orbital, so barriers beyond that change are less sure.", "In r²SCAN an atom ended over 0.25 Å from its start, so the values are for another structure than HSE06's.", "With no defect, this host traps two holes in HSE06 as an O–O bond, and this level is little deeper than that, if at all. "]}, "run_times": ["HSE06 relaxation and search for lower electronic states in our DFT code, 3 runs (144 atoms): 23 to 31 s each on one H100.", "HSE06 in our DFT code: both charges' relaxations, the points of both curves, and the searches for lower electronic states (144 atoms): 167 s on one H100.", "HSE06 relaxation of the perfect supercell, and band edges in the primitive cell, in our DFT code (144 atoms): 16 s on one H200.", "HSE06 electron–phonon couplings with the band edges in our DFT code (144 atoms): 131 s on one H100.", "DD-r²SCAN in our DFT code: both charges' relaxations, the points of both curves, and the searches for lower electronic states (144 atoms): 217 s on one H100.", "DD-r²SCAN relaxation of the perfect supercell, and band edges in the primitive cell, in our DFT code (144 atoms): 24 s on one H200.", "HISS in our DFT code: both charges' relaxations, the points of both curves, and the searches for lower electronic states (144 atoms): 247 s on one H100.", "HISS relaxation of the perfect supercell, and band edges in the primitive cell, in our DFT code (144 atoms): 33 s on one H200.", "r²SCAN in our DFT code: both charges' relaxations, the points of both curves, and the searches for lower electronic states (144 atoms): 845 s on 32 vCPUs (AMD EPYC 9755).", "r²SCAN relaxation of the perfect supercell, and band edges in the primitive cell, in our DFT code (144 atoms): 12 s on 32 vCPUs (AMD EPYC)."]}